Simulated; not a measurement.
{"formula": "BaF2", "space_group": "Fm-3m", "property": "the optical frequencies, with the atoms that move in each", "method": {"name": "lattice dynamics at Γ, starting from the crystal as relaxed in r²SCAN+D3", "program": "our DFT code", "run_in": "r²SCAN+D3", "as_run": ["Our DFT code calculated the vibrations at Γ by perturbation theory in r²SCAN+D3, for the relaxed crystal."], "in_general": "The harmonic frequencies at the zone centre of the primitive cell are calculated in the ground state's own method and magnetic order, for a metal or an insulator. They leave out the longitudinal shift, anharmonicity and the rest of the zone, so they can't show that a crystal is stable. Against 15 or more crystals' measurements, r²SCAN's and HSE06's highest frequency was typically 2 or 3% off, more if soft. Our DFT code gives the force constants, or VASP the forces on displaced atoms, from which our own scripts take them. The scripts impose the crystal's symmetry and the acoustic sum rule, and find the modes."}, "notes": ["Our DFT code calculated the vibrations at Γ by perturbation theory in r²SCAN+D3, for the relaxed crystal."], "structure": {"cell": {"a": 6.177}, "sites": [["Ba", "4a", 0, 0, 0], ["F", "8c", 0.25, 0.25, 0.25]], "relaxed_in": "r²SCAN+D3", "starting_structure": "a measured one from the Crystallography Open Database"}, "values": {"lowest_optical_vibration_at_Γ_in_cm⁻¹": 189, "highest_vibration_at_Γ_without_the_longitudinal_shift_in_cm⁻¹": 246}, "notes_on_the_results": {"notes": ["Optical vibrations at Γ in cm⁻¹, each with the element that has the largest share of its kinetic energy: 189 (×3, 78% F), 246 (×3, 100% F). In a polar crystal these are the transverse frequencies.", "Each element's frequency in cm⁻¹, if one of its atoms moved in every primitive cell, all in step, with the other atoms held, as a root mean square over sites and directions: Ba 88 and F 211. The root mean square of all the frequencies at Γ, with the three acoustic ones as zero, is 179 cm⁻¹."]}, "run_times": {"this_calculation": ["Our DFT code, r²SCAN+D3 DFPT Γ-point phonons with their ground state (3 atoms, 6×6×6 k-mesh): 6 s on 4 vCPUs (AMD EPYC)."]}}